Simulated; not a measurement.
{"material": "amorphous Si₂N₂O", "defect": "Si in place of O", "method": "These results are calculated by density functional theory, in the hybrid HSE06 unless a key names another functional. The film is modelled by 6 periodic cells, with no surface, which were chosen from 32 for a low energy, a wide gap and few dangling bonds. First the learned potential PET-MAD-S 1.6 quenched 1 from the melt at about 60 K/ps, with springs to keep hot anions from pairing; learned NEP potentials quenched 5 from the melt at about 4 K/ps and a chosen density, with springs against gas molecules, and the learned PET-MAD-S 1.6 annealed those. r²SCAN then aged each by keeping whichever of over 100 local disturbances lowered it, and r²SCAN+rVV10 relaxed it to zero stress. Plain r²SCAN then relaxed its atoms once more. Each site is a random O atom of a cell. The film only relaxes about the defect, and isn't melted or annealed with it, so an impurity that was there during growth may be bonded otherwise. Our plane-wave PAW DFT code relaxed each charge at fixed volume and spin, first in r²SCAN (500 eV) from distorted starts and from the neighbouring charges' structures, and then in HSE06 (450 eV) from the best of those, at the k-point (¼, ¼, ¼), with Γ too for the band edges. Spin–orbit coupling and zero-point motion are left out. Charged cells have Kumagai and Oba's correction, and vertical levels that of Gake et al., both in our own code, with the film's dielectric constants from perturbation theory in r²SCAN, at Γ in one to three of its cells.", "known_error": "In our tests, mostly on vacancies, H and main-group guests in oxides and nitrides, a site's thermodynamic level in HSE06 moved by 0.05 eV in VASP at the same structures (root mean square), by 0.2 in a cell four times as large, and by 0.2 with 60% more starts, which moved a mean of six sites by 0.1. Most hardly moved, and a few by 1 eV or more. Those starts moved HSE06's vertical levels by 0.4 eV, and formation energies in both HSE06 and r²SCAN by 0.2, apart from two sites in Si₃N₄. Where we compared them, HSE06's gaps of such cells lay from about 1.5 eV under measured ones (SiO₂ and AlN) to about 1 over (Nb₂O₅), so whether a level near an edge is in a real film's gap isn't settled.", "check_against_measurements": "We found no measured level of an identified defect in an amorphous nitride. In HSE06, eleven vertical levels in amorphous oxides were 0.9 eV from measured absorption, photoemission and detrapping energies (root mean square), which misses our bar of 0.6, though an absorption also has the attraction that these leave out. The error in a change was 1.2 eV, against 2.1 for predicting none. HSE06's thermodynamic levels in two silicate glasses failed against redox potentials in melts: under 80% of pairs were in order, and changes were worse than predicting none. A melt compensates each charge and these cells don't, and the errors follow the defect's charge, by about 1 eV for each unit.", "definitions": "A level is the Fermi level at which two relaxed charges are equal in energy, whatever barrier lies between them. A vertical level keeps the atoms of its first charge, and has no attraction between electron and hole. Each method's edges are its own highest filled and lowest empty levels of the same cell with nothing added. They can be tail states, and they and the film's own traps can lie on the miscoordinated atoms that a fast quench leaves. U is the level at which a charge gains an electron less that at which it loses one. It is given only at sites where every carrier is on or beside the defect, so its mean needn't be the difference of the mean levels. A carrier counts as spread if under about half of it lies in a sphere of 15 atoms' volume. So small a cell can't hold a shallow, hydrogen-like state. A state with no unpaired electron is spin-restricted. Each method has its own state of each charge, which is the lowest that it found, except that one with a spread carrier has to be 0.7 eV lower to count, and one with a carrier trapped elsewhere 0.5 eV. Charges that weren't tried can be lower, as the film itself can trap further carriers. A bond is any contact within 0.45 Å of the covalent radii's sum that no third atom bridges at over 80°. Formation energies have the Fermi level at the method's own valence edge, and exchange atoms with Si and O₂ molecules. They leave out what the glass itself gained, where undoing the defect shows a gain. An atom's spin or share is that in its Voronoi cell.", "charges_tried": ["+2", "+1", "0", "−1", "−2"], "site": "1 of 6", "place_angstrom": [0.96, 5.16, 2.22], "bonds_of_the_O_that_was_there_in_r2scan": "Si at 1.63, Si at 1.63 Å", "the_host_cells_atoms_by_number_of_bonds_in_r2scan": {"N": {"3": 44}, "O": {"2": 22}, "Si": {"4": 44}}, "structure_before_relaxing_made_from_the_r2scan_host": {"lattice_angstrom": [[11.022, -0.137, 0.061], [-0.137, 10.921, 0.035], [0.061, 0.035, 10.791]], "positions_angstrom": {"N1": [3.45, 0.89, 3.95], "N2": [7.99, 3.3, 9.17], "N3": [1.53, 9.65, 4.34], "N4": [6.12, 5.06, 7.89], "N5": [3.49, 0.44, 9.02], "N6": [10.26, 2.83, 3.14], "N7": [5.55, 7.4, 6.23], "N8": [6.37, 1.04, 4.39], "N9": [5.03, 4.61, 10.49], "N10": [3.64, 9.05, 10.58], "N11": [4.93, 0.68, 6.58], "N12": [4.88, 2.7, 8.5], "N13": [4.54, 2.79, 2.05], "N14": [6.62, 2.12, 0.44], "N15": [1.38, 8.79, 1.58], "N16": [0.16, 9.2, 6.72], "N17": [6.08, 4.74, 2.17], "N18": [4.64, 6.94, 9.14], "N19": [0.5, 1.02, 10.42], "N20": [4.67, 9.4, 4.94], "N21": [1.73, 7.89, 9.53], "N22": [10.86, 1.03, 7.78], "N23": [0.22, 6.28, 5.93], "N24": [6.95, 2.76, 6.6], "N25": [2.53, 2.38, 7.16], "N26": [7.3, 9.43, 4.46], "N27": [10.36, 9.59, 9.31], "N28": [8.84, 5.11, 7.34], "N29": [10.56, 7.89, 3.03], "N30": [3.05, 0.75, 0.91], "N31": [2.53, 7.8, 6.18], "N32": [8.3, 6.75, 2.13], "N33": [10.37, 7.36, 0.24], "N34": [9.1, 0.98, 10.05], "N35": [9.21, 7.87, 5.26], "N36": [0.75, 1.43, 5.12], "N37": [8.6, 5.72, 10.04], "N38": [2.05, 6.96, 3.7], "N39": [0.64, 3.85, 7.04], "N40": [9.26, 0.19, 4.24], "N41": [9.79, 4.44, 0.94], "N42": [3.1, 6.57, 0.95], "N43": [4.09, 9.12, 7.78], "N44": [10.11, 7.2, 8.21], "O45": [8.88, 10.09, 6.84], "O46": [9.87, 9.85, 1.2], "O47": [10.54, 3.34, 9.5], "O48": [2.37, 10.61, 6.56], "O49": [6.84, 0.93, 8.58], "O50": [6.06, 7.17, 3.55], "O51": [3.49, 4.93, 3.18], "O52": [5.25, 3.57, 4.64], "O53": [3.29, 4.76, 8.22], "O54": [2.64, 5.07, 5.75], "O55": [7.74, 3.3, 3.99], "O56": [2.48, 2.73, 9.91], "O57": [1.22, 2.88, 1.32], "O58": [0.76, 0.7, 2.84], "O59": [7.61, 0.08, 2.02], "O60": [5.17, 0.2, 2.26], "O61": [9.73, 3.52, 5.61], "O62": [5.55, 10.76, 10.72], "O63": [5.86, 6.99, 0.84], "O64": [9.43, 5.41, 3.97], "O65": [7.38, 7.38, 8.23], "Si66": [5.92, 6.76, 7.84], "Si67": [9.25, 3.81, 4.11], "Si68": [10.39, 4.69, 6.56], "Si69": [5.65, 3.52, 0.91], "Si70": [5.9, 1.73, 7.52], "Si71": [6.59, 2.67, 4.93], "Si72": [6.59, 6.4, 2.18], "Si73": [6.31, 0.56, 1.16], "Si74": [4.82, 4.06, 3.15], "Si75": [1.79, 0.45, 4.12], "Si76": [10.37, 7.54, 6.53], "Si77": [-0.01, 8.1, 9.4], "Si78": [3.89, 10.71, 10.58], "Si79": [7.62, 0.06, 3.66], "Si80": [3.29, 2.1, 8.67], "Si81": [8.79, 9.6, 5.28], "Si82": [3.92, 1.23, 2.32], "Si83": [9.26, 6.14, 0.75], "Si84": [4.81, 4.37, 8.78], "Si85": [4.87, 0.24, 4.88], "Si86": [9.22, 4.12, 10.12], "Si87": [6.03, 8.3, 4.73], "Si88": [10.08, 10.69, 10.61], "Si89": [1.87, 6.44, 5.35], "Si90": [4.15, 8.36, 6.25], "Si91": [1.65, 9.28, 5.99], "Si92": [9.28, 7.0, 3.66], "Si93": [0.86, 2.12, 6.69], "Si94": [7.5, 4.04, 7.65], "Si95": [10.61, 1.26, 3.86], "Si96": [2.34, 4.12, 7.06], "Si97": [3.67, 10.72, 7.55], "Si98": [4.69, 6.29, 10.82], "Si99": [10.53, 1.73, 9.34], "Si100": [10.69, 8.48, 1.47], "Si101": [2.33, 8.04, 0.41], "Si102": [8.66, 6.42, 8.5], "Si103": [7.6, 1.76, 9.76], "Si104": [0.05, 3.86, 1.82], "Si105": [10.28, 10.24, 7.7], "Si106": [1.23, 8.39, 3.25], "Si107": [1.76, 1.75, 0.3], "Si108": [2.42, 5.86, 2.42], "Si109": [3.47, 8.23, 9.07], "Si110": [0.96, 5.16, 2.22]}}, "gap_in_hse06_ev": 5.14, "gap_in_r2scan_ev": 4.16, "levels": [{"charges": "+2/+1", "above_valence_edge_in_hse06_ev": 1.14, "below_conduction_edge_in_hse06_ev": 4.0, "above_valence_edge_in_r2scan_ev": 0.38}, {"charges": "+1/0", "above_valence_edge_in_hse06_ev": 2.01, "below_conduction_edge_in_hse06_ev": 3.12, "above_valence_edge_in_r2scan_ev": 1.42}, {"charges": "0/−1", "above_valence_edge_in_hse06_ev": 3.17, "below_conduction_edge_in_hse06_ev": 1.96, "above_valence_edge_in_r2scan_ev": 2.45}, {"charges": "−1/−2", "above_valence_edge_in_hse06_ev": 3.9, "below_conduction_edge_in_hse06_ev": 1.24, "above_valence_edge_in_r2scan_ev": 3.29}], "vertical_levels": [{"from_charge": "+2", "to_charge": "+1", "above_valence_edge_in_hse06_ev": 2.11, "below_conduction_edge_in_hse06_ev": 3.03}, {"from_charge": "+1", "to_charge": "+2", "above_valence_edge_in_hse06_ev": -0.03, "below_conduction_edge_in_hse06_ev": 5.17, "notes_on_hse06": ["Here it lies within the valence band."]}, {"from_charge": "+1", "to_charge": "0", "above_valence_edge_in_hse06_ev": 3.25, "below_conduction_edge_in_hse06_ev": 1.89}, {"from_charge": "0", "to_charge": "+1", "above_valence_edge_in_hse06_ev": 1.0, "below_conduction_edge_in_hse06_ev": 4.13}, {"from_charge": "0", "to_charge": "−1", "above_valence_edge_in_hse06_ev": 5.31, "below_conduction_edge_in_hse06_ev": -0.18, "notes_on_hse06": ["Here it lies within the conduction band."]}, {"from_charge": "−1", "to_charge": "0", "above_valence_edge_in_hse06_ev": 1.86, "below_conduction_edge_in_hse06_ev": 3.27}, {"from_charge": "−1", "to_charge": "−2", "above_valence_edge_in_hse06_ev": 5.04, "below_conduction_edge_in_hse06_ev": 0.1}, {"from_charge": "−2", "to_charge": "−1", "above_valence_edge_in_hse06_ev": 2.19, "below_conduction_edge_in_hse06_ev": 2.95}], "u_by_charge_in_hse06_ev": {"+1": 0.88, "0": 1.16, "−1": 0.73}, "states_in_hse06": [{"charge": "+2", "unpaired_electrons": 0, "carriers": "on or beside the defect", "lowest_of_the_charges_tried_at_fermi_levels": "below 1.14 eV", "formation_energy_in_r2scan_ev": 6.8, "correction_included_in_hse06_ev": 1.29, "bonds_of_the_added_Si": "O at 1.56, Si at 2.26, Si at 2.30 Å", "new_bonds_between_anions": ["O57–Si110 at 1.56 Å"], "other_minima": [{"uncorrected_energy_over_this_in_hse06_ev": 0.09, "unpaired_electrons": 0}], "unpaired_electrons_tried_in_either_method": [0, 2], "starts": {"HSE06": 2, "r²SCAN": 15}, "largest_force_ev_per_angstrom": 0.033, "relaxed_positions_of_atoms_that_moved_over_0.15_angstrom": {"N6": [9.95, 2.66, 3.21], "N19": [0.47, 1.13, 10.53], "N41": [9.36, 4.52, 0.96], "N42": [3.28, 6.68, 0.96], "O47": [10.46, 3.42, 9.61], "O51": [3.97, 5.32, 3.41], "O55": [7.6, 3.54, 4.23], "O57": [1.7, 2.78, 1.52], "O64": [9.68, 5.14, 3.61], "Si67": [9.15, 3.68, 4.31], "Si74": [4.98, 4.08, 3.21], "Si83": [9.09, 6.27, 0.68], "Si86": [9.07, 4.18, 10.09], "Si104": [-0.75, 4.17, 2.18], "Si108": [2.88, 6.02, 2.48], "Si110": [1.49, 4.27, 1.93]}}, {"charge": "+1", "unpaired_electrons": 1, "carriers": "on or beside the defect", "lowest_of_the_charges_tried_at_fermi_levels": "above 1.14 eV and below 2.01 eV", "formation_energy_in_r2scan_ev": 7.18, "correction_included_in_hse06_ev": 0.38, "bonds_of_the_added_Si": "O at 1.65, Si at 2.22, Si at 2.31 Å", "new_bonds_between_anions": ["O57–Si110 at 1.65 Å"], "atoms_with_most_spin": [{"atom": "Si110", "spin": 0.63}, {"atom": "Si104", "spin": 0.11, "from_the_added_atom_angstrom": 2.2, "bonds": "N at 1.66, N at 1.68, Si at 2.22 Å"}], "unpaired_electrons_tried_in_either_method": [1, 3], "starts": {"HSE06": 1, "r²SCAN": 19}, "largest_force_ev_per_angstrom": 0.017, "relaxed_positions_of_atoms_that_moved_over_0.15_angstrom": {"N6": [10.02, 2.68, 3.14], "N19": [0.44, 1.16, 10.61], "N30": [3.19, 0.63, 0.88], "N38": [1.95, 6.86, 3.62], "N41": [9.27, 4.46, 0.99], "N42": [3.3, 6.71, 0.98], "O47": [10.43, 3.42, 9.61], "O51": [3.85, 5.23, 3.35], "O55": [7.67, 3.44, 4.12], "O57": [1.92, 2.61, 1.68], "O64": [9.54, 5.36, 3.84], "Si83": [9.09, 6.23, 0.71], "Si86": [9.04, 4.18, 10.08], "Si104": [-0.57, 3.82, 1.8], "Si107": [1.9, 1.62, 0.36], "Si108": [2.76, 5.92, 2.42], "Si110": [1.58, 4.21, 1.42]}}, {"charge": "0", "unpaired_electrons": 0, "carriers": "on or beside the defect", "lowest_of_the_charges_tried_at_fermi_levels": "above 2.01 eV and below 3.17 eV", "formation_energy_in_r2scan_ev": 8.6, "bonds_of_the_added_Si": "O at 1.98, Si at 2.21, Si at 2.27 Å", "new_bonds_between_anions": ["O57–Si110 at 1.98 Å"], "other_minima": [{"uncorrected_energy_over_this_in_hse06_ev": 0.15, "unpaired_electrons": 0}], "unpaired_electrons_tried_in_either_method": [0, 2], "starts": {"HSE06": 2, "r²SCAN": 22}, "largest_force_ev_per_angstrom": 0.021, "relaxed_positions_of_atoms_that_moved_over_0.15_angstrom": {"N6": [9.91, 2.61, 3.07], "N13": [4.5, 2.98, 2.09], "N17": [6.28, 4.72, 2.15], "N42": [3.24, 6.67, 0.94], "O50": [6.21, 7.19, 3.55], "O51": [4.14, 5.54, 3.34], "O55": [7.65, 3.42, 4.15], "O60": [5.15, 0.38, 2.31], "Si74": [5.01, 4.2, 3.21], "Si82": [3.89, 1.39, 2.37], "Si104": [-0.22, 3.8, 1.94], "Si108": [2.8, 5.89, 2.45], "Si110": [1.76, 3.93, 2.9]}}, {"charge": "−1", "unpaired_electrons": 1, "carriers": "on or beside the defect", "lowest_of_the_charges_tried_at_fermi_levels": "above 3.17 eV and below 3.90 eV", "formation_energy_in_r2scan_ev": 11.05, "correction_included_in_hse06_ev": 0.15, "bonds_of_the_added_Si": "Si at 2.19, Si at 2.30, Si at 2.31 Å", "atoms_with_most_spin": [{"atom": "Si110", "spin": 0.7}], "unpaired_electrons_tried_in_either_method": [1], "starts": {"HSE06": 1, "r²SCAN": 21}, "largest_force_ev_per_angstrom": 0.043, "relaxed_positions_of_atoms_that_moved_over_0.15_angstrom": {"N6": [10.16, 2.61, 3.31], "N19": [0.49, 1.11, 10.29], "N33": [10.22, 7.71, 0.18], "N34": [9.07, 0.95, 9.87], "N37": [8.87, 5.63, 10.2], "N41": [9.28, 3.24, 0.86], "N42": [3.28, 6.7, 0.97], "O46": [9.95, 10.08, 1.2], "O47": [10.46, 3.39, 9.26], "O57": [1.16, 2.59, 1.49], "O58": [0.69, 0.53, 2.92], "O65": [7.43, 7.29, 8.41], "Si83": [9.48, 6.3, 0.84], "Si86": [9.15, 3.93, 10.16], "Si95": [10.59, 1.11, 3.97], "Si100": [10.68, 8.67, 1.47], "Si102": [8.76, 6.35, 8.64], "Si104": [-0.35, 3.3, 1.7], "Si110": [0.37, 5.36, 1.5]}}, {"charge": "−2", "unpaired_electrons": 0, "lowest_of_the_charges_tried_at_fermi_levels": "above 3.90 eV", "formation_energy_in_r2scan_ev": 14.34, "correction_included_in_hse06_ev": 0.81, "bonds_of_the_added_Si": "Si at 2.23, Si at 2.32, Si at 2.33, Si at 2.46 Å", "other_minima": [{"uncorrected_energy_over_this_in_hse06_ev": 0.2, "unpaired_electrons": 0}], "unpaired_electrons_tried_in_either_method": [0], "starts": {"HSE06": 2, "r²SCAN": 8}, "largest_force_ev_per_angstrom": 0.015, "relaxed_positions_of_atoms_that_moved_over_0.15_angstrom": {"N6": [10.12, 2.61, 3.32], "N19": [0.49, 1.12, 10.29], "N29": [10.5, 8.18, 3.07], "N33": [10.28, 7.7, 0.17], "N34": [9.07, 0.95, 9.85], "N37": [8.94, 5.62, 10.16], "N40": [9.26, 0.04, 4.28], "N41": [9.29, 3.24, 0.83], "O46": [9.92, 10.09, 1.16], "O47": [10.47, 3.38, 9.23], "O55": [7.66, 3.11, 3.96], "O57": [1.13, 2.77, 1.43], "O64": [8.93, 5.3, 4.24], "O65": [7.45, 7.26, 8.41], "Si67": [9.13, 3.69, 4.19], "Si81": [8.82, 9.43, 5.23], "Si83": [9.52, 6.29, 0.81], "Si86": [9.17, 3.93, 10.14], "Si92": [9.56, 6.72, 3.56], "Si95": [10.57, 1.11, 3.94], "Si100": [10.68, 8.7, 1.48], "Si102": [8.8, 6.34, 8.61], "Si104": [-0.4, 3.4, 1.74], "Si110": [0.12, 5.54, 2.16]}}]}